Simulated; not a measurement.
{"formula": "MgBeSn2As4", "space_group": "I-4", "property": "point defect", "of": {"defect": "O on As's site"}, "method": {"name": "HSE06 supercell at one k-point, with the atoms held where r²SCAN+rVV10 left them after a search in PBEsol, and corrected for its size", "program": "VASP 6.6.1, with our DFT code for the band gap and the permittivities, our DFT code for the step to the valence-band top, and pydefect 0.10.1 for the correction", "known_error": "Twenty donors' levels were 0.13 eV from measured ones on average, but the eight deeper than 0.1 eV were 0.3 off and the worst 1.2. Any check of this hybrid's levels against measurement, here or in the notes, used r²SCAN's step from the supercell's highest filled level to the valence-band top. None was repeated with the hybrid's own step, which is used here. That step is calculated in our DFT code, and is taken to be the same in VASP."}, "notes": ["Charges from +1 to −1 were calculated, in a supercell of 48 atoms whose images lie 10.9 Å apart. There, at one mean-value k-point, away from Γ, VASP relaxed eleven defect structures with PBEsol, and then, with r²SCAN+rVV10, the best at each charge that the defect held. A relaxation stops, often at its first step in the second functional, once it is predicted to gain under 4 meV more in the first or 8 meV in the second, and that gain is counted. One that runs out of steps may have up to 50 meV left. The size correction (after Kumagai and Oba) uses a static permittivity of 13.0 to 13.3 by axis.", "Only the nearest neighbours are listed, so longer bonds may be left out.", "The remaining notes are on the crystal's structure and ground state.", "With spin–orbit coupling a gap in r²SCAN+rVV10 is usually too narrow, so it needn't be nearer the real one than the gap without."], "caution": "Some of these results are doubtful; see the notes after them.", "structure": {"cell": {"a": 5.787, "c": 11.729}, "sites": [["Mg", "2a", 0, 0, 0], ["Be", "2c", 0, 0.5, 0.25], ["Sn", "2b", 0, 0, 0.5], ["Sn", "2d", 0, 0.5, 0.75], ["As", "8g", 0.2217, 0.273, 0.1341]], "relaxed_in": "r²SCAN+rVV10", "starting_structure": "a calculated one from the Open Quantum Materials Database"}, "values": {"host_band_gap_eV": 1.27, "stable_charges": [1, 0, -1], "transition_levels": [{"charges": "+1/0", "above_valence_band_eV": 0.32, "below_conduction_band_eV": 0.95}, {"charges": "0/-1", "above_valence_band_eV": 0.5, "below_conduction_band_eV": 0.76}]}, "ground_state": {"method": "r²SCAN+rVV10", "program": "our DFT code", "energy_above_hull_meV_per_atom": 23, "magnetic_order": "none"}, "notes_on_the_results": {"notes": ["VASP then ran HSE06 on three of the defect's structures and on the perfect cell, with the atoms held. Those are the states that were stable in r²SCAN or might become so, and the hybrid hasn't tested any other charge. The valence-band top is the perfect cell's highest level, moved by HSE06's own step from its k-point to the true top, and the gap of 1.3 eV is HSE06's by our DFT code. These values leave out spin–orbit coupling, which narrows the ground state's gap by 0.10 eV. The step from the perfect cell's highest filled level to the valence-band top is 0.43 eV, by two HSE06 runs in our DFT code on r²SCAN+rVV10's structures: the perfect supercell at its one k-point, and the crystal's own cell on a k-mesh. Having only one k-point shifts that level, usually downwards through the exact exchange, and counting the step from it cancels that error.", "As the Fermi level rises through the gap, the defect's charge goes from +1 to 0, then −1. (+1/0) lies 0.32 eV above the valence-band top and 0.95 eV below the conduction-band bottom. (0/−1) lies 0.50 eV above the valence-band top and 0.76 eV below the conduction-band bottom.", "Counting from the valence-band top, the study from r²SCAN+rVV10's energies, in the same gap, has (+1/0) at 0.21 eV; (0/−1) at 0.46 eV.", "At a charge of +1, it has 1 Be at 1.59 Å, 1 Mg at 2.01 Å and 1 Sn at 2.14 Å, where As had 1 Be at 2.28 Å, 1 Mg at 2.57 Å and 2 Sn at 2.61 to 2.63 Å (of which 1 Sn is now 3.68 Å away), and lies 0.5 Å off the site. At a charge of 0, with one unpaired electron and 47% of the atoms' spin on one Sn, it has 1 Be at 1.59 Å, 1 Mg at 2.01 Å and 1 Sn at 2.14 Å, where As had 1 Be at 2.28 Å, 1 Mg at 2.57 Å and 2 Sn at 2.61 to 2.63 Å (of which 1 Sn is now 3.34 Å away), and lies 0.6 Å off the site. At a charge of −1, it has 1 Be at 1.58 Å, 1 Mg at 2.01 Å and 1 Sn at 2.12 Å, where As had 1 Be at 2.28 Å, 1 Mg at 2.57 Å and 2 Sn at 2.61 to 2.63 Å (of which 1 Sn is now 3.24 Å away), and lies 0.8 Å off the site, and one Mg atom has moved 0.7 Å towards the defect's site.", "The charge 0 is stable by only 0.09 eV, which is within this method's error, so it may not be stable at all.", "The remaining notes are on the crystal's structure and ground state.", "At its size, the gap in r²SCAN+rVV10 is typically 20 to 40% too narrow, by our tests, and can be under half the real one."]}, "run_times": {"this_property": ["Our DFT code, r²SCAN single point, 2 runs (8 atoms): 7 s (200 k-points) and 8 s (4×4×4 k-mesh) on 4 vCPUs.", "Our DFT code, r²SCAN single point with band energies, 2 runs (8 atoms, 128 k-points): 10 s (bands at 8 k-points) and 16 s (bands at 97 k-points) on 4 vCPUs.", "Our DFT code, HSE06 single point with band energies (8 atoms, 75 k-points, bands at 2 k-points): 49 s on 16 vCPUs (AMD EPYC).", "Our DFT code, r²SCAN single point with band energies (8 atoms, 5×5×5 k-mesh, bands at 4 k-points): 8 s on 4 vCPUs (Intel Xeon 6975P-C).", "Our DFT code, r²SCAN DFPT Γ-point phonons, permittivity and Born charges with their ground state (8 atoms, 128 k-points, 9×9×9 k-mesh for the density and further k-points of its own for the field's response): 9.2 min on 4 vCPUs (Intel Xeon Platinum 8259CL).", "pydefect, finite-size charge corrections, 12 runs: 2 to 3 s each on 4 vCPUs (AMD EPYC), summing to 26 s.", "Our DFT code, HSE06 single point of the perfect supercell for the step to the valence-band top (48 atoms, 1 k-point): 9 s on 16 vCPUs (Intel Xeon).", "Our DFT code, HSE06 single point with band edges for the step to the valence-band top (8 atoms, 125 k-points): 23 s on 16 vCPUs (Intel Xeon).", "Its runs, timed or not, include those on the perfect crystal, and the semilocal search for the defect's structures."]}}